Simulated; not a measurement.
{"formula": "Ag2BeSiSe4", "space_group": "I-4", "property": "Seebeck coefficient against doping and temperature", "of": {"carriers": "holes"}, "method": {"name": "Boltzmann equation at a constant relaxation time, on r²SCAN's bands with spin–orbit coupling", "program": "The DFT code and BoltzTraP2 26.3.1", "known_error": "In our only tests with gaps over 1 eV in r²SCAN, on three oxides and TiCoSb, whose gaps reach 2.2 eV, it fell short of all 14 measured coefficients, typically by a third."}, "notes": ["BoltzTraP2 interpolated the bands from 302 k-points that symmetry leaves distinct, and misses further points near the edges by about 2 meV.", "Each mass is that of one parabolic band with as many holes and the same conductivity or Seebeck coefficient.", "The values without an axis are for grains of all orientations side by side.", "While one sign of carrier conducts, the coefficient depends on how the relaxation time changes with energy, and not on its length. The second set of values has scattering in proportion to the density of states, which in doped crystals missed measurements by more, nearly always falling short, and sometimes had the wrong sign.", "Doping only moves the Fermi level in the static crystal's bands, which is crude at 10²¹ per cm³. Phonon drag and polarons are left out, and whether the crystal can be so doped or so heated isn't calculated.", "The remaining notes are on the crystal's structure and ground state.", "r²SCAN puts Cu's and Ag's filled d levels too high, so such a compound's gap is typically 0.6 to 1.1 eV too narrow, and can close."], "caution": "Some of these results are doubtful; see the notes after them.", "structure": {"cell": {"a": 5.907, "c": 10.243}, "sites": [["Ag", "2a", 0, 0, 0], ["Ag", "2c", 0, 0.5, 0.25], ["Be", "2b", 0, 0, 0.5], ["Si", "2d", 0, 0.5, 0.75], ["Se", "8g", 0.1946, 0.2484, 0.6219]], "relaxed_in": "r²SCAN", "starting_structure": "a calculated one from the Alexandria database"}, "values": {"net_doping_per_cm3": [1e+18, 1e+19, 1e+20, 1e+21], "seebeck_coefficient_microvolt_per_K": {"300 K": [632, 438, 264, 116], "600 K": [752, 554, 358, 171], "900 K": [792, 593, 395, 199]}, "seebeck_coefficient_with_scattering_by_density_of_states_microvolt_per_K": {"300 K": [447, 254, 94, 47], "600 K": [622, 425, 236, 104], "900 K": [710, 512, 318, 149]}, "seebeck_coefficient_by_axis_microvolt_per_K": {"a": {"300 K": [655, 459, 277, 119], "600 K": [758, 560, 363, 173], "900 K": [795, 596, 398, 201]}, "c": {"300 K": [582, 390, 228, 105], "600 K": [732, 534, 340, 162], "900 K": [781, 582, 385, 192]}}, "conductivity_over_relaxation_time_1e18_per_ohm_m_s": {"300 K": [0.029, 0.29, 2.7, 21], "600 K": [0.02, 0.2, 2.0, 17], "900 K": [0.016, 0.16, 1.6, 15]}, "conductivity_over_relaxation_time_by_axis_1e18_per_ohm_m_s": {"a": {"300 K": [0.03, 0.3, 2.9, 25], "600 K": [0.023, 0.23, 2.3, 21], "900 K": [0.019, 0.19, 1.9, 17]}, "c": {"300 K": [0.027, 0.27, 2.2, 14], "600 K": [0.014, 0.14, 1.4, 11], "900 K": [0.011, 0.11, 1.1, 9.4]}}, "fermi_level_below_the_valence_band_top_eV": {"300 K": [-0.1, -0.04, 0.02, 0.11], "600 K": [-0.3, -0.18, -0.06, 0.08], "900 K": [-0.52, -0.34, -0.16, 0.03]}, "conductivity_mass_in_electron_masses": {"300 K": [0.97, 0.98, 1.0, 1.3], "600 K": [1.4, 1.4, 1.4, 1.6], "900 K": [1.8, 1.8, 1.8, 1.9]}, "seebeck_mass_in_electron_masses": {"300 K": [2.9, 3.0, 3.5, 4.3], "600 K": [3.7, 3.7, 3.7, 3.7], "900 K": [3.4, 3.4, 3.3, 3.2]}, "highest_power_factor_over_relaxation_time_1e10_W_per_m_K2_s": {"300 K": 30, "600 K": 51, "900 K": 58}, "doping_at_that_power_factor_per_cm3": {"300 K": 6e+20, "600 K": 9e+20, "900 K": 1e+21}, "seebeck_coefficient_at_that_power_factor_microvolt_per_K": {"300 K": 144, "600 K": 177, "900 K": 199}, "gap_of_these_bands_eV": 1.85}, "ground_state": {"method": "r²SCAN", "program": "dft", "energy_above_hull_meV_per_atom": 17, "magnetic_order": "none"}, "notes_on_the_results": {"notes": ["The bands have a gap of 1.85 eV, against a gap of 1.89 eV without spin–orbit coupling.", "Within 0.3 eV of their top, the valence bands have maxima at Γ (one valley), at a point near k = (0.61, 0.03, 0) (4 valleys, in one spin–orbit branch, 0.04 eV lower), at a point near k = (0.61, 0.03, 0) (4 valleys, in one spin–orbit branch, 0.05 eV lower) and at Γ (one valley, 0.27 eV lower). Here k is in the reciprocal axes of the conventional cell. Valleys with a barrier of under 15 meV between them count as one. Where the coupling parts the spins, a valley that is named for a point may lie beside it.", "The highest power factor is sought among the dopings of 10¹⁷ to 10²¹ per cm³ that give the coefficient the carriers' own sign, and leave the Fermi level within 0.5 eV of the gap. At 900 K it is still rising at one of those limits."]}, "run_times": {"this_property": ["r²SCAN+SOC single point with band energies, 3 runs (8 atoms, 4×4×4 k-mesh): from 15 s (bands at 39 k-points) to 37 s (bands at 138 k-points) on 16 vCPUs (AMD EPYC), summing to 89 s.", "r²SCAN+SOC single point with band energies (8 atoms, 4×4×4 k-mesh, bands at 3 k-points): 13 s on 4 vCPUs (AMD EPYC).", "BoltzTraP2, band interpolation and Boltzmann transport (8 atoms, 12 bands, 302 irreducible k-points): 21 s on 4 vCPUs (AMD EPYC).", "BoltzTraP2, band interpolation and search for valleys (8 atoms, 12 bands, 302 irreducible k-points): 17 s on 4 vCPUs (AMD EPYC).", "Together these used 27 vCPU-minutes."]}}